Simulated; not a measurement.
{"formula": "Ag8TiS6", "space_group": "Pna2_1", "property": "surface energy and band edges", "of": {"face": "(0 1 0)", "termination": "Ag, with Ag at 0.10 Å, S (out of Ag2S2) at 0.40 Å, Ag2S (out of Ag2S2) at 0.58 Å and 2 Ag at 1.35 Å beneath it as cut"}, "method": {"name": "r²SCAN on a slab", "program": "dft"}, "notes": ["The cut isn't flat, but goes round some atoms.", "The cut breaks 11.1 Ag–S (2.46 to 2.82 Å) bonds per nm², besides 4.9 Ag–Ag (2.96 to 3.22 Å) and 3.7 Ag–S (3.05 to 3.40 Å) contacts, for the two new faces together.", "The slab is bare and stoichiometric. A learned potential (PET-OMat) chose its cut and starting positions, from which r²SCAN relaxed it, with its middle held.", "The remaining notes are on the crystal's structure and ground state.", "r²SCAN puts Cu's and Ag's filled d levels too high, so such a compound's gap is typically 0.6 to 1.1 eV too narrow, and can close."], "caution": "Some of these results are doubtful; see the notes after them.", "values": {"surface_energy_J_per_m2": null, "ionisation_energy_eV": null, "electron_affinity_eV": null}, "structure": {"cell": {"a": 15.195, "b": 7.483, "c": 10.641}, "sites": [["Ag", "4a", 0.0153, 0.0061, 0], ["Ag", "4a", 0.0464, 0.2232, 0.2279], ["Ag", "4a", 0.0847, 0.6079, 0.5602], ["Ag", "4a", 0.0895, 0.5673, 0.9076], ["Ag", "4a", 0.1268, 0.2295, 0.7587], ["Ag", "4a", 0.2281, 1.0107, 0.9452], ["Ag", "4a", 0.2282, 0.8816, 0.5591], ["Ag", "4a", 0.2377, 0.5537, 0.7284], ["Ti", "4a", 0.1251, 0.7412, 0.2327], ["S", "4a", 0.0024, 0.7176, 0.1099], ["S", "4a", 0.1272, -0.0155, 0.3631], ["S", "4a", 0.1241, 0.8027, 0.7478], ["S", "4a", 0.1192, 0.2623, -0.0038], ["S", "4a", 0.121, 0.4856, 0.347], ["S", "4a", 0.2448, 0.7399, 0.1023]], "relaxed_in": "r²SCAN", "starting_structure": "a measured one from the Crystallography Open Database", "slab": {"atoms": 120, "thickness_A": 15.0, "surface_cell": {"a": 10.64, "b": 15.19, "gamma": 90.0}}}, "ground_state": {"method": "r²SCAN", "program": "dft", "energy_above_hull_meV_per_atom": 4, "magnetic_order": "none"}, "notes_on_the_results": {"notes": ["More than 3.5 Å below the face, neighbouring atoms move 0.6 Å against each other as the slab relaxes, so it may no longer be a piece of this crystal. So its figures are unreliable, and none is given as a value.", "The remaining notes are on the crystal's structure and ground state.", "The crystal's relaxation moved far from the starting structure."], "on_the_method": {"known_error": "None applies, since it gives no value."}}, "run_times": {"this_property": ["The learned potential PET-OMat, first guess at the structure, which DFT may not use (60 atoms): 23 s on 4 vCPUs (AMD EPYC).", "The learned potential PET-OMat, screening and relaxations of candidate slabs, 5 runs: from 3.3 min (at most 128 atoms, 1 face) to 16 min (at most 128 atoms, 9 faces) on 16 vCPUs, summing to 37 min.", "r²SCAN relaxation in a fixed cell, 4 runs (cell with vacuum): from 2.3 min (60 atoms, 9 k-points, 10 steps) to 5.9 min (120 atoms, 6 k-points, 9 steps) on 16 vCPUs, summing to 14 min.", "r²SCAN single point, 15 runs: from 45 s (60 atoms, 30 k-points) to 15 min (120 atoms, 32 k-points, cell with vacuum) on 16 vCPUs, summing to 63 min.", "r²SCAN single point (180 atoms, 24 k-points, cell with vacuum): 26 min on 32 vCPUs (Intel Xeon).", "r²SCAN single point with band energies, 2 runs (60 atoms, bands at 1 k-point): 17 s (12 k-points) and 30 s (16 k-points) on 16 vCPUs (AMD EPYC).", "HSE06 single point with band energies (60 atoms, 4 k-points, bands at 1 k-point): 70 s on 32 vCPUs (AMD EPYC).", "Together these used 45 vCPU-hours.", "These runs were for 7 cuts of its faces together."]}}